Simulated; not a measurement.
{"fragment": "CH2CH", "formula": "C2H3", "face": "tetragonal MoSi₂(112)", "about": "Part of a network of reactions for the thermal atomic layer deposition of MoSi2 on itself. The slab was cut from the crystal at rev-vdW-DF2's lattice (a = 3.215, c = 7.867 Å), and is 8.3 Å thick, with its lowest 57% of atoms held and Si outermost. In rev-vdW-DF2 it had the lowest surface energy of 19 endings of 9 low-index faces that aren't polar, each in its smallest cell, at chemical potentials midway between those of the film's equilibria with its two neighbouring solids. In rev-vdW-DF2's tests of this slab with Cl, CO and an adatom, a finer k-mesh than the energies' moved an energy of adsorption by up to 0.02 eV (1.8%), a wider cell (where the site was the same) by 0.03 eV (2.3%), and more held layers by 0.09 eV (7.4%), where the percentages are of those energies' mean size. Its outer atoms shift off their symmetric places, in patterns that lie within 0.02 eV a cell of one another. The film is taken to be this form of the crystal, though it may grow in another, or be amorphous.", "method": "Plane-wave PAW DFT. rev-vdW-DF2 made the structures and vibrations, from starts that learned potentials proposed, and r²SCAN+rVV10, optB88-vdW and RPBE are single points on those structures. optB88-vdW is close kin to rev-vdW-DF2, so their agreement shows little, and RPBE has no dispersion, so it binds large fragments too weakly. A star marks what is adsorbed. Each fragment is alone in its cell on a clean face, where a film that grows is crowded and rough. Energies are electronic, with no zero-point energy unless they say so. The slab is Mo24Si60, with its lowest 48 atoms held, in a cell of 1.24 nm² by 25 Å, with a dipole correction. Its k-mesh is 2×2 shifted for structures and 3×3 for energies, which are extrapolated from a Gaussian smearing of 0.2 eV. Each energy had a search for lower electronic states. rev-vdW-DF2's also tested for a magnet, and the other methods have spin only where it found one. Free molecules and solids were relaxed in rev-vdW-DF2 too, in cells and meshes of their own, and each method has one cutoff for them and the slab. Atoms count as bonded within 1.22 times the sum of their covalent radii plus 0.1 Å, and hollows of different stacking aren't told apart. Wavenumbers are with the slab held still, so by the reduced mass the stretch of a bond to one of its atoms is too low, by up to about half where that atom is much the lighter.", "search": "The learned potential PET-MAD relaxed 40 starts, which were made by docking it at random sites. It then tried 16 changes to the lowest. Another learned potential relaxed 96 more starts. DFT relaxed 5 of the proposed structures.", "known_errors": ["Against 9 binding energies of H, O and small molecules on Ru, Rh and Ir, derived from measurements, the mean absolute error was 0.33 eV (29% of the mean size) in rev-vdW-DF2, 0.49 (43%) in r²SCAN+rVV10, 0.33 (29%) in optB88-vdW and 0.29 (25%) in RPBE. In rev-vdW-DF2, all of them were too strong. RPBE's error is mostly that of NH₃ and two alkanes, which it binds too weakly or not at all. In rev-vdW-DF2, 7 differences between them of over 0.2 eV (0.61 on average) were 25% off, and 100% had the right sign. So rev-vdW-DF2 missed our pass mark (0.2 eV and 25%, with differences under 50% off and 85% right in sign). Trends between faces are barely tested. No measured case had a halogen, a precursor or a large ligand, or was on Mo or a compound.", "A random 75 early fragments were searched again, about three times as hard and from another seed. In rev-vdW-DF2 that found a state over 0.1 eV lower (3% of a mean formation energy) in 6 of them, by at most 0.8 eV. The larger ones among them had had about 50 to 65 starts on PET-MAD, where later ones have 112."], "formation_energy_eV": {"reaction": "2 CH4(g) → CH2CH* + 2.5 H2(g)", "rev-vdW-DF2": 1.75, "r²SCAN+rVV10": 1.93, "optB88-vdW": 1.66, "RPBE": 2.18, "range": "0.52 eV, 28% of their mean size (0.27 eV without RPBE)", "signs": "agree"}, "in_rev-vdW-DF2": {"bonded": "C to 1 Si", "bonds_to_the_slab_Å": {"C1–Si(s)": [1.88]}, "own_bonds_Å": {"C1–H2": 1.1, "C1–C3": 1.34, "C3–H4": 1.09, "C3–H5": 1.09}, "bader_charge_e": -0.68, "bader_charges_e": {"C1": -0.72, "H2": 0.03, "C3": -0.05, "H4": 0.03, "H5": 0.02}, "work_function_eV": {"clean": 4.58, "with_it": 4.42}, "largest_move_of_a_slab_atom_Å": 0.16, "poses_and_their_eV_above_it_on_the_structures_mesh": [["C to 1 Si", 0.0], ["C to 1 Si", 0.05], ["C to 1 Mo and 1 Si; C to 1 Si", 0.11], ["C to 2 Si; C to 1 Si", 0.13]], "structure_Å": "C1 0.00 0.00 2.03; H2 -0.59 -0.78 2.52; C3 0.61 0.93 2.77; H4 0.54 0.94 3.86; H5 1.20 1.73 2.31; Si(s) 0.09 -0.04 0.15"}, "run_times": ["a search for a fragment's poses with the learned potential PET-MAD (89 atoms): 247 s on 16 vCPUs (AMD EPYC).", "relaxations with a learned potential, and not DFT (89 atoms): 14 s on one shared H100.", "rev-vdW-DF2 relaxation of a slab, 6 runs (84 to 89 atoms): 23 to 147 s each on 16 vCPUs (AMD EPYC).", "rev-vdW-DF2 single point on a slab, with a search for lower electronic states, 3 runs (84 to 89 atoms): 16 to 205 s each on 16 vCPUs (AMD EPYC).", "r²SCAN+rVV10 single point on a slab, with a search for lower electronic states, 2 runs (84 to 89 atoms): 92 to 151 s each on 16 vCPUs (AMD EPYC).", "optB88-vdW single point on a slab, with a search for lower electronic states, 2 runs (84 to 89 atoms): 29 to 58 s each on 16 vCPUs (AMD EPYC).", "RPBE single point on a slab, with a search for lower electronic states, 2 runs (84 to 89 atoms): 41 to 46 s each on 16 vCPUs (AMD EPYC).", "rev-vdW-DF2 force constants of an adsorbate by finite differences in the DFT code (89 atoms): 386 s on 16 vCPUs (AMD EPYC)."]}